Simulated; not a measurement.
{"step": "AlH2(Me-amd)* → AlH(Me-amd)* + H*", "abbreviations": {"Me-amd": "N,N'-dimethylacetamidinate, C4H9N2"}, "face": "Ni₂Al₃(10-11)", "about": "Part of a network of reactions for the thermal atomic layer deposition of Ni2Al3 on itself. The slab was cut from the crystal at rev-vdW-DF2's lattice (a = 4.023, c = 4.895 Å), and is 8.5 Å thick, with its lowest 56% of atoms held and Al outermost. In rev-vdW-DF2 it had the lowest surface energy of 27 endings of 9 low-index faces that aren't polar, each in its smallest cell, at chemical potentials midway between those of the film's equilibria with its two neighbouring solids. In rev-vdW-DF2's tests of this slab with Cl, CO and an adatom, a finer k-mesh than the energies' moved an energy of adsorption by up to 0.01 eV (0.9%), a wider cell (where the site was the same) by 0.01 eV (0.9%), and more held layers by 0.04 eV (2.9%), where the percentages are of those energies' mean size.", "method": "Plane-wave PAW DFT in our DFT code. rev-vdW-DF2 made the structures and vibrations, from starts that learned potentials proposed, and r²SCAN+rVV10, optB88-vdW and RPBE are single points on those structures. optB88-vdW is close kin to rev-vdW-DF2, so their agreement shows little, and RPBE has no dispersion, so it binds large fragments too weakly. A star marks what is adsorbed. Each fragment is alone in its cell on a clean face, where a film that grows is crowded and rough. Energies are electronic, with no zero-point energy unless they say so. The slab is Al60Ni30, with its lowest 50 atoms held, in a cell of 1.21 nm² by 25 Å, with a dipole correction. Its k-mesh is 2×2 shifted for structures and 3×3 for energies, which are extrapolated from a Gaussian smearing of 0.2 eV. Each energy had a search for lower electronic states. rev-vdW-DF2's also tested for a magnet, and the other methods have spin only where it found one. Wavenumbers are with the slab held still, so by the reduced mass the stretch of a bond to one of its atoms is too low, by up to about half where that atom is much the lighter. Reactants and products are each at their lowest found, and apart, from runs that aren't among those timed here. Free molecules and solids were relaxed in rev-vdW-DF2 too, in cells and meshes of their own, and each method has one cutoff for them and the slab. Atoms count as bonded within 1.22 times the sum of their covalent radii plus 0.1 Å, and hollows of different stacking aren't told apart.", "search": "The learned potential PET-MAD began 18 scans and 40 guesses with the bonds half made, and refined the lowest, which it also tried at 24 other places. Another learned potential climbed from 32 copies of the lowest tops. DFT tried 2 of the lowest paths, and a lower one may exist. Moves between sites and conformers are taken to be faster than the step. One calculator jumped between all these structures, which is the likely cause of any warning on its trajectory's energy.", "known_errors": ["Against 15 barriers of small molecules on Ru, Rh, Ir and NiAl, derived from measurements (three are those of functionals that match molecular beams, one of them RPBE), the mean absolute error was 0.41 eV (46% of the mean size) in rev-vdW-DF2, 0.50 (55%) in r²SCAN+rVV10, 0.35 (39%) in optB88-vdW and 0.16 (18%) in RPBE. On average rev-vdW-DF2 put the 7 from the gas 0.56 eV (77%) too low, the 5 splittings on the surface 0.29 eV (31%) too low and the 3 recombinations 0.28 eV (22%) too high. In rev-vdW-DF2, 29 differences between them of over 0.2 eV (0.87 on average) were 58% off, and 86% had the right sign. So rev-vdW-DF2 missed our pass mark (0.2 eV and 25%, with differences under 50% off and 85% right in sign). RPBE met it. Trends between faces are barely tested. No measured case had a halogen, a precursor or a large ligand, or was on Mo or a silicide.", "In all 26 whole reactions that were checked against tabulated enthalpies (of metal halides, carbonyls and RuO₄), all four methods put the way from the gaseous precursor to the film too far uphill, by a mean 1.6 to 1.9 eV a molecule (47% to 57% of the mean size). Their spread doesn't show this error, and how it's shared among the steps is unknown.", "A random 162 steps were searched again on PET-MAD alone, about three times as hard and from another seed. In rev-vdW-DF2 its top was over 0.1 eV lower (about 14% of a typical barrier) in 24, and that much higher in 11. Only 10 of the lower ones were converged saddles that lead to the products, and those were at most 0.5 eV lower.", "As a test of the program alone, VASP made r²SCAN+rVV10 single points on the same structures for 1099 steps of smaller fragments without spin. Its barriers differed from our DFT code's by a mean 0.004 eV (0.6% of their mean size), and by at most 0.03."], "outcome": "The top is a saddle that was converged on DFT's forces, with a negative curvature along its mode. DFT relaxations from its two sides gave the structures before and after it. Those could stop at 0.05 eV/Å, so either may be a shelf and no true minimum.", "top_above_the_reactants_eV": {"rev-vdW-DF2": 0.71, "r²SCAN+rVV10": 0.85, "optB88-vdW": 0.73, "RPBE": 0.5, "range": "0.35 eV, 50% of their mean size (0.14 eV without RPBE)"}, "top_above_the_free_molecule_eV": {"rev-vdW-DF2": -2.21, "r²SCAN+rVV10": -2.3, "optB88-vdW": -2.28, "RPBE": -0.74, "range": "1.56 eV, 83% of their mean size (0.09 eV without RPBE)", "signs": "agree"}, "reaction_energy_eV": {"rev-vdW-DF2": 0.0, "r²SCAN+rVV10": 0.06, "optB88-vdW": -0.02, "RPBE": -0.24, "range": "0.30 eV, of values near zero (0.08 eV without RPBE)", "signs": "differ, but only by RPBE's"}, "rates": {"about": "By transition-state theory, at kT/h over the highest in free energy of the top and the two sides, with no tunnelling, diffusion or count of equivalent paths. Where two fragments meet, a constant is per site, and is to be multiplied by both coverages. The adsorbate's atoms vibrate harmonically on a rigid slab, with imaginary modes and those under 50 cm⁻¹ raised to that, which understates the entropy of what is loosely bound.", "°C": [200, 300, 400], "forward": {"rev-vdW-DF2_zero_point_change_to_the_top_eV": -0.09, "rev-vdW-DF2_prefactor_over_the_top_at_300_°C_per_s": "2.6e+13", "log10_rate_constant_per_s": {"rev-vdW-DF2": [6.8, 8.0, 8.9], "r²SCAN+rVV10": [5.3, 6.8, 7.8], "optB88-vdW": [6.6, 7.8, 8.7], "RPBE": [9.0, 9.8, 10.4], "range": [3.7, 3.0, 2.6], "range_without_RPBE": [1.5, 1.2, 1.1]}}, "backward": {"rev-vdW-DF2_zero_point_change_to_the_top_eV": -0.06, "rev-vdW-DF2_prefactor_over_the_top_at_300_°C_per_s": "8.4e+12", "log10_rate_constant_per_s": {"rev-vdW-DF2": [6.0, 7.3, 8.1], "r²SCAN+rVV10": [5.2, 6.6, 7.6], "optB88-vdW": [5.6, 6.9, 7.8], "RPBE": [5.7, 7.0, 7.9], "range": [0.8, 0.7, 0.5], "range_without_RPBE": [0.8, 0.7, 0.5]}}, "from_the_gas": {"about": "Of an ideal gas that is trapped at every collision, and then either leaves or takes this step, on 15 sites a nm².", "collisions_per_site_and_s_at_10_Pa": [7600.0, 6900.0, 6300.0], "log10_chance_per_collision": {"rev-vdW-DF2": [0.0, 0.0, 0.0], "r²SCAN+rVV10": [0.0, 0.0, 0.0], "optB88-vdW": [0.0, 0.0, 0.0], "RPBE": [-0.1, -0.9, -1.8], "range": [0.1, 0.9, 1.8], "range_without_RPBE": [0.0, 0.0, 0.0]}}}, "in_rev-vdW-DF2": {"apart": {"AlH2(Me-amd)*": "Al to 3 Al; N to 1 Al; C to 1 Al; N to 2 Al; H to 1 Al", "AlH(Me-amd)*": "Al to 3 Al; N to 1 Al (×2); C to 1 Al", "H*": "H to 1 Al"}, "along_the_path": {"before": {"eV_against_the_top_on_the_structures_mesh": -0.57, "parting_Al1–H17_Å": 1.64, "bonded": "Al to 1 Al; N to 1 Al (×2); C to 1 Al; H to 1 Al"}, "top": {"eV_against_the_top_on_the_structures_mesh": 0.0, "parting_Al1–H17_Å": 2.31, "bonded": "Al to 3 Al; N to 1 Al (×2); C to 1 Al; H to 1 Al"}, "after": {"eV_against_the_top_on_the_structures_mesh": -0.67, "parting_Al1–H17_Å": 3.77, "bonded": "Al to 3 Al; N to 1 Al (×2); C to 1 Al; H to 1 Al"}}, "at_the_top": {"bonds_to_the_slab_Å": {"Al1–Al(s)": [2.56, 3.05, 3.17], "N6–Al(s)": [2.0], "C7–Al(s)": [2.06], "N12–Al(s)": [1.99], "H17–Al(s)": [1.78]}, "own_bonds_Å": {"Al1–N6": 1.97, "C2–N6": 1.48, "Al1–C7": 2.51, "N6–C7": 1.56, "C7–C8": 1.52, "Al1–N12": 1.96, "C7–N12": 1.55, "N12–C13": 1.47, "Al1–H18": 1.6}, "bader_charge_e": "not given, as its basins were doubtful", "work_function_eV": {"clean": 3.87, "with_it": 3.71}, "largest_move_of_a_slab_atom_Å": 0.3, "wavenumbers_cm-1": "559i 84 109 110 149 189 207 230 240 246 280 288 339 342 359 387 458 504 527 531 549 559 647 672 745 988 996 1026 1045 1058 1076 1104 1108 1130 1164 1350 1393 1400 1419 1422 1441 1442 1456 1457 1815 2891 2895 2914 2960 2963 2983 2988 2993 3004", "structure_Å": "Al1 0.00 0.00 2.32; C2 -2.87 -0.25 3.05; H3 -3.82 -0.78 2.88; H4 -3.07 0.83 2.96; H5 -2.53 -0.45 4.07; N6 -1.85 -0.61 2.03; C7 -1.36 -2.09 1.99; C8 -1.90 -2.90 3.15; H9 -1.64 -2.51 4.15; H10 -1.52 -3.94 3.09; H11 -3.00 -2.97 3.08; N12 0.18 -1.93 2.04; C13 0.92 -2.76 3.01; H14 1.99 -2.50 2.93; H15 0.83 -3.84 2.78; H16 0.61 -2.59 4.04; H17 -0.27 2.07 1.34; H18 0.37 0.51 3.79; Al(s) 0.35 0.75 -0.11; Al(s) -2.35 -0.02 0.19; Al(s) 0.93 -1.98 0.20; Al(s) -1.81 -2.83 0.13; Al(s) -0.39 3.37 0.12"}}, "notes": ["No barrier was sought between the gas and its adsorbed state."], "run_times": ["a search for a fragment's poses with the learned potential PET-MAD (108 atoms): 1,201 s on 16 vCPUs (Intel Xeon).", "a search for a step's saddles with the learned potential PET-MAD (108 atoms): 1,044 s on 16 vCPUs (AMD EPYC).", "rev-vdW-DF2 search for a saddle and its ends in our DFT code, with the learned potential PET-MAD choosing the steps (108 atoms): 1,278 s on 16 vCPUs (Intel Xeon).", "rev-vdW-DF2 relaxation of a slab in our DFT code (90 atoms): 31 s on 16 vCPUs (AMD EPYC).", "rev-vdW-DF2 single point on a slab in our DFT code, with a search for lower electronic states, 3 runs (90 to 108 atoms): 43 to 650 s each on 16 vCPUs (Intel Xeon).", "r²SCAN+rVV10 single point on a slab in our DFT code, with a search for lower electronic states, 2 runs (90 to 108 atoms): 125 to 135 s each on 16 vCPUs (AMD EPYC).", "optB88-vdW single point on a slab in our DFT code, with a search for lower electronic states, 2 runs (90 to 108 atoms): 32 to 81 s each on 16 vCPUs (AMD EPYC, Intel Xeon).", "RPBE single point on a slab in our DFT code, with a search for lower electronic states, 2 runs (90 to 108 atoms): 42 to 79 s each on 16 vCPUs (AMD EPYC, Intel Xeon).", "searches for saddles and their ends with a learned potential, and not DFT (108 atoms): 18 s on one shared H100.", "rev-vdW-DF2 force constants of an adsorbate by finite differences in our DFT code, 3 runs (108 atoms): 495 to 678 s each on 16 vCPUs (AMD EPYC, Intel Xeon)."]}